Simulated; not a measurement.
{"formula": "Nb2Ru3Pd3", "space_group": "Pmmm", "property": "relaxed structure and formation energy", "method": {"name": "r²SCAN", "program": "dft", "known_error": "On alloys and other crystals with few anions or none in our tests, it missed measured formation enthalpies by 0.05 eV per atom and volumes by 1.5% on average. Its competing phases and elements may have used any of our builds. Put on one zero, their energies agreed within 0.13 meV per atom in nine of ten, but about one magnetic run in fifty ended in another state."}, "notes": ["A learned potential took the relaxation's first steps, and DFT finished it. No distortion of lower symmetry was looked for, except any that an order of spins or orbitals brings, so the crystal may be unstable against one.", "The hull is built from a list of measured and predicted phases of these elements, in the same method. Most of those were relaxed by a learned potential and then loosely by DFT, which in a few left the potential's cell as it was.", "In our tests the cohesive energies of 22 transition metals missed by 0.4 eV per atom on average, and a compound carries its elements' errors in proportion.", "The states at the Fermi level are averaged over about 0.1 eV.", "A label such as Ru1 counts that element's sites, in the structure's order.", "The formation energy is relative to bcc Nb, hcp Ru and fcc Pd (ferromagnetic in r²SCAN, unlike the real metal; the moments lower that metal by about 10 meV per Pd atom).", "Our list of phases has no other structure of this formula, so none was compared."], "values": {"formation_energy_eV_per_atom": -0.265, "energy_above_hull_meV_per_atom": 53, "cohesive_energy_eV_per_atom": 5.77, "band_gap_eV": 0.0, "states_at_fermi_level_per_eV_per_atom": 0.67, "unenhanced_sommerfeld_coefficient_mJ_per_K2_per_mol_of_atoms": 1.59, "density_g_per_cm3": 11.34, "volume_Å3_per_atom": 14.8, "magnetic_order": "none", "dimensions_of_bonding": 3, "is_polar": false, "nearest_neighbours_Å": {"Nb–Ru": 2.69, "Pd–Pd": 2.72, "Ru–Pd": 2.72}, "neighbours": {"Nb": "6 Ru (2 at 2.69, 2 at 2.72 and 2 at 2.76 Å) and 6 Pd at 2.79 Å [cuboctahedron]", "Ru1": "4 Nb at 2.69 Å, 4 Pd at 2.75 Å and 4 Ru at 2.79 Å [cuboctahedron]", "Ru2": "4 Nb at 2.76 Å and 8 Pd (4 at 2.76 and 4 at 2.79 Å) [cuboctahedron]", "Ru3": "4 Pd at 2.72 Å, 4 Nb at 2.72 Å and 4 Ru at 2.79 Å [cuboctahedron]", "Pd1": "4 Pd at 2.72 Å, 4 Ru at 2.79 Å and 4 Nb at 2.79 Å [cuboctahedron]", "Pd2": "6 Ru (2 at 2.72, 2 at 2.75 and 2 at 2.76 Å), 2 Pd at 2.72 Å and 4 Nb at 2.79 Å [cuboctahedron]"}, "shortest_distances_of_other_pairs_Å": {"Nb–Nb": 3.69}, "lowest_mixture_of_other_formulas": [{"formula": "NbPd3", "space_group": "Pmmn", "share_of_atoms": 0.5, "formation_energy_eV_per_atom": -0.442, "structure_is_from": "the Materials Project"}, {"formula": "Nb3Ru5", "space_group": "Pbam", "share_of_atoms": 0.333, "formation_energy_eV_per_atom": -0.292, "structure_is_from": "our own calculations"}, {"formula": "Ru", "share_of_atoms": 0.167}], "energy_above_that_mixture_meV_per_atom": 53}, "structure": {"cell": {"a": 3.898, "b": 3.999, "c": 7.593}, "sites": [["Nb", "2q", 0, 0, 0.2433], ["Ru", "1b", 0.5, 0, 0], ["Ru", "1d", 0.5, 0, 0.5], ["Ru", "1e", 0, 0.5, 0], ["Pd", "1g", 0, 0.5, 0.5], ["Pd", "2t", 0.5, 0.5, 0.2493]], "relaxed_in": "r²SCAN", "before_relaxation": {"source": "a guess, made by putting other elements into a known structure and scaling its cell", "space_group": "Pmmm", "cell": {"a": 3.93, "b": 4.038, "c": 7.671}, "sites": [["Nb", "2q", 0, 0, 0.244], ["Ru", "1b", 0.5, 0, 0], ["Ru", "1d", 0.5, 0, 0.5], ["Ru", "1e", 0, 0.5, 0], ["Pd", "1g", 0, 0.5, 0.5], ["Pd", "2t", 0.5, 0.5, 0.2495]]}}, "notes_on_the_results": {"notes": ["No lower state came from starting with parallel or opposed spins."]}, "run_times": {"relaxation_and_ground_state": ["The learned potential PET-MAD, first guess at the structure, which DFT may not use (8 atoms): 14 s on 4 vCPUs (AMD EPYC).", "r²SCAN single point, 10 runs (8 atoms): from 10 s (300 k-points, light settings) to 26 s (792 k-points) on 4 vCPUs (AMD EPYC), summing to 2.5 min.", "r²SCAN single point, 4 runs (16 atoms, spin-polarised, light settings): from 17 s to 20 s (both of those: 160 k-points) on 16 vCPUs (AMD EPYC), summing to 76 s.", "r²SCAN relaxation, 2 runs (8 atoms): 9 s (320 k-points, 5 steps) and 11 s (792 k-points, 3 steps) on 16 vCPUs (AMD EPYC).", "r²SCAN single point with band energies (8 atoms, 392 k-points, bands at 330 k-points): 9 s on 16 vCPUs (AMD EPYC).", "Together these used 39 vCPU-minutes."]}}